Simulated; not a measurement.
{"material": "amorphous Sn₅₂Ga₃₁W₁₇ oxide", "nominal_atomic_percent": {"Ga": 10.28, "O": 66.83, "Sn": 17.25, "W": 5.64}, "how_its_cells_were_made": "The learned potential PET-MAD-S 1.6 cooled 6 melts of about 99 atoms (starting temperature 3200 to 4000 K) at 71 to 87 K/ps, with its pressure corrected to DFT's, to 45% of their starting temperature, and then to 300 K in a few ps. VASP, in r²SCAN+rVV10 without spin, then relaxed each glass's atoms and volume at 0 K. Springs kept the hot anions from pairing. So fast a quench leaves more disorder than a real glass has, and the composition may really crystallise or unmix.", "cell": "Number 6 of 6. One cell's values scatter about the glass's.", "atoms_in_the_cell": {"Ga": 10, "O": 67, "Sn": 17, "W": 6}, "structure": {"method": "A learned potential's quench, last relaxed in r²SCAN+rVV10 by our DFT code.", "cubic_cell_side_angstrom": 10.931, "positions_angstrom": {"Ga": [[0.46, 4.51, 9.92], [4.45, 4.82, 9.94], [6.86, 7.11, 9.26], [5.93, 8.99, 6.76], [9.25, 3.42, 1.01], [9.98, 7.45, 10.27], [8.89, 6.3, 2.19], [0.64, 10.39, 4.46], [0.63, 1.24, 0.23], [10.23, 7.83, 4.69]], "O": [[2.41, 4.55, 5.2], [5.97, 4.64, 6.36], [3.32, 0.45, 8.64], [0.14, 9.02, 10.4], [1.91, 7.75, 1.31], [7.75, 10.51, 3.78], [8.85, 2.42, 8.64], [4.17, 8.89, 7.55], [1.08, 6.77, 6.57], [6.01, 10.32, 8.09], [5.9, 8.39, 10.33], [10.22, 7.08, 1.17], [0.39, 6.34, 9.57], [10.14, 0.62, 4.09], [0.39, 3.6, 4.11], [2.15, 0.49, 4.23], [8.42, 5.36, 7.98], [6.27, 5.33, 9.6], [3.79, 6.35, 6.29], [1.4, 9.13, 7.84], [2.52, 6.82, 3.94], [9.48, 4.51, 2.48], [3.21, 9.05, 10.14], [8.26, 4.71, 4.81], [4.67, 7.22, 2.86], [2.42, 4.91, 10.37], [0.55, 8.82, 3.49], [5.16, 9.1, 4.81], [1.86, 5.02, 2.1], [6.51, 6.86, 4.69], [2.87, 6.88, 8.61], [8.84, 7.7, 3.45], [0.19, 4.17, 8.09], [0.26, 0.88, 9.36], [1.25, 1.78, 6.54], [8.31, 2.31, 3.39], [1.07, 10.82, 1.58], [0.67, 3.22, 0.27], [9.31, 9.76, 1.4], [2.63, 2.61, 2.88], [9.8, 0.29, 7.31], [6.51, 7.35, 7.51], [8.44, 10.42, 9.46], [9.94, 1.71, 1.21], [10.87, 6.21, 3.94], [3.95, 4.31, 8.2], [4.86, 1.14, 2.05], [6.61, 8.81, 1.93], [2.66, 8.75, 5.42], [5.33, 0.05, 10.47], [7.41, 1.06, 6.37], [7.38, 0.53, 1.0], [9.63, 2.74, 5.9], [4.29, 6.34, 0.15], [7.21, 5.94, 1.6], [7.45, 3.21, 0.5], [3.93, 2.85, 5.78], [6.35, 2.3, 9.29], [10.4, 9.44, 5.64], [8.18, 7.67, 10.44], [9.79, 8.03, 8.37], [3.39, 9.61, 2.71], [9.39, 6.74, 6.0], [2.54, 1.52, 0.4], [4.54, 3.48, 0.3], [7.59, 9.13, 5.9], [9.47, 4.55, 10.46]], "Sn": [[8.87, 0.53, 2.4], [5.78, 7.15, 1.16], [7.47, 6.07, 6.19], [2.95, 0.66, 2.23], [10.48, 9.94, 8.7], [8.76, 10.8, 5.56], [7.44, 0.88, 8.32], [7.76, 3.93, 9.47], [7.54, 9.6, 0.2], [0.29, 8.91, 1.52], [10.63, 2.18, 7.67], [2.46, 7.12, 10.53], [7.1, 8.59, 3.92], [5.87, 1.84, 0.48], [2.11, 2.43, 4.91], [2.6, 3.47, 0.98], [10.37, 6.18, 7.64]], "W": [[4.32, 10.13, 9.2], [1.49, 5.38, 3.8], [9.36, 3.45, 4.28], [2.46, 7.89, 7.15], [3.73, 8.37, 3.9], [4.2, 4.57, 6.46]]}}, "density": {"method": "The volume that VASP's r²SCAN+rVV10 gave after the learned potential's quench.", "known_error": "It was 4% from the measured density (root mean square) in 45 oxide glasses and dense films.", "g_per_cm3": 6.22}, "thermal_conductivity": {"method": "Calculated by the harmonic theory of Allen and Feldman, in r²SCAN+rVV10 without spin, by our plane-wave PAW DFT code. That relaxed the cell's atoms again at its volume, to 0.003 eV/Å, and found its force constants by perturbation theory, at 500 eV and Γ. They were interpolated to 4×4×4 wavevectors, with the long-ranged forces of the Born charges. A mode's diffusivity sums its couplings to the others by the heat flux, and we gave that sum's delta function a Gaussian's standard deviation of 1.1 meV, which is four spacings of the lower half of the modes. The modes have Bose–Einstein statistics, and the structure is frozen at every temperature. Anharmonicity, the long free paths of sound waves, any electrons' heat and a film's interfaces are left out.", "known_error": "It usually reads low, and it failed its check on films. For about 55 bulk oxide glasses at room temperature, it gave a median 0.8 of the measured value, and 0.65 to 1.1 for eight in ten. About a quarter of those were measured as diffusivities, which we multiplied by our own heat capacities. For 19 oxide and nitride films the median was 0.8 too, but that range was 0.5 to 1.6, and it predicted the changes between one laboratory's films no better than assuming none. In–Zn and In–Ga–Zn oxides read 0.45 to 0.75, and no oxide of Hf or Zr could be checked. Other temperatures are nearly unchecked, and the cold values can be much lower still, as Si₃N₄'s was at 100 K.", "at_300_k_w_per_m_k": 0.721, "along_x_y_and_z_at_300_k_w_per_m_k": [0.713, 0.721, 0.729], "by_temperature_w_per_m_k": {"100 K": 0.39, "150 K": 0.522, "200 K": 0.612, "250 K": 0.676, "300 K": 0.721, "400 K": 0.777, "500 K": 0.809, "600 K": 0.829}}, "dielectric_response": {"method": "Perturbation theory in r²SCAN+rVV10 by our DFT code, on a shifted 2×2×2 mesh, with the ions' part from the harmonic modes at Γ. One soft mode can dominate that part in a cell.", "known_error": "These weren't themselves checked against measurements. In 356 oxide cells both constants were a median 2% above those of a method in VASP, whose static constant erred by about 25% against measured oxides. That one was 1.6 to 1.8 times too high for five of nine films with much La or Zr, and only 0.4 to 0.6 of the four highest measured constants, those of Nb₂O₅, SrTa₂O₆, LaLuO₃ and a bismuth borate.", "electronic_dielectric_constant": 3.99, "static_dielectric_constant": 14.1, "mean_born_charges_e": {"Ga": 3.07, "O": -2.05, "Sn": 4.24, "W": 5.71}}, "run_times": ["r²SCAN+rVV10 relaxation, perturbation theory with a field and Allen–Feldman sums in our DFT code (100 atoms): 554 s on 16 vCPUs (AMD EPYC)."]}